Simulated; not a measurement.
{"formula": "YNi2Zn9", "space_group": "I4_1/amd", "property": "electric field gradients and quadrupole couplings", "method": {"name": "r²SCAN", "program": "our DFT code", "known_error": "In our tests on 74 crystals, 83 quadrupole couplings of various elements lay typically 10% from the measured ones, and within 25% four times in five, though small ones can be far off."}, "notes": ["The gradients are for atoms at rest. Vzz is the tensor's principal value of largest size. A coupling is the size of eQVzz/h, for the isotope's tabulated quadrupole moment Q (Stone, IAEA, INDC(NDS)-0833, 2021). A site's number counts its element's sites in the structure's order.", "The gradient at Ni is less sure than the known error says. In our repeats of gradients over 0.3 × 10²¹ V/m² that passed our other checks, our DFT code's and VASP's sizes differed by over a quarter at 17 of 48 sites of Ni and 12 of 44 of Ir, against 4% of all others."], "caution": "Some of these results are doubtful; see the notes after them.", "structure": {"origin_choice": 2, "cell": {"a": 10.221, "c": 6.641}, "sites": [["Y", "4a", 0, 0.75, 0.125], ["Ni", "8d", 0, 0, 0.5], ["Zn", "4b", 0, 0.25, 0.375], ["Zn", "32i", 0.1217, 0.0462, 0.1856]], "relaxed_in": "r²SCAN", "starting_structure": "a calculated one from the Alexandria database"}, "values": {"sites": {"Y": {"Vzz_1e21_V_per_m2": -0.75, "asymmetry": 0.0}, "Ni": {"Vzz_1e21_V_per_m2": 1.95, "asymmetry": 0.22, "isotope": "61Ni", "quadrupole_coupling_size_MHz": 7.63, "highest_NQR_line_MHz": 3.84}, "Zn1": {"Vzz_1e21_V_per_m2": 1.59, "asymmetry": 0.0, "Vzz_axis": "along c", "isotope": "67Zn", "quadrupole_coupling_size_MHz": 4.68, "highest_NQR_line_MHz": 1.4}, "Zn2": {"Vzz_1e21_V_per_m2": -3.42, "asymmetry": 0.58, "Vzz_axis": "at 25° to its shortest bond (to Ni)", "isotope": "67Zn", "quadrupole_coupling_size_MHz": 10.1, "highest_NQR_line_MHz": 2.87}}}, "ground_state": {"method": "r²SCAN", "program": "our DFT code", "energy_above_hull_meV_per_atom": 25, "magnetic_order": "none"}, "notes_on_the_results": {"notes": ["At Y and Ni, a coarser mesh of k-points may change the gradient by up to a quarter, or by 0.04 × 10²¹ V/m² where it is small."]}, "run_times": {"this_property": ["Our DFT code, r²SCAN single point with electric field gradients, 2 runs (24 atoms): 18 s (256 k-points) and 27 s (640 k-points) on 16 vCPUs (AMD EPYC)."]}}